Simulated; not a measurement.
{"series": "On surfaces of ZrF₄, a metal atom takes 3 Br in exchange for the surface's halide", "what_changes": "the face or the site", "about": "These values are gathered from the members' own records, and the series may have further members that aren't given here. A pair of members is compared in the methods that have both. The methods disagree on it if two put it in opposite orders, each by more than any stated margin, and it's otherwise too close to tell if one is within that margin. Signs are counted likewise. A percentage is null where the mean size is within the margin. Agreement between methods doesn't show that they're right.", "quantities": [{"quantity": "the energy to take up the last ligand from its acid, in eV", "methods_and_checks": ["A model of a step in thermal atomic layer etching. Materials and reagents are varied systematically, so this pair needn't be a known or workable etch. Each value is the energy of its equation's right side less the left, so a large positive one is a very unfavourable step. What isn't in square brackets is a gas. Each gas is the one written molecule, though some would condense or form dimers, as those of Al and Ga do strongly. Plane-wave PAW DFT, with no zero-point terms. Learned potentials proposed the structures, r²SCAN+rVV10 converged them, and any other method is a single point on those. RPBE has no dispersion term, so can put a state that dispersion binds, as it does a large adsorbed molecule, far too high. This sort missed our check against the temperatures at which chlorosilanes and TiCl₄ begin to etch fluoride powders, which tests only an order. Over 17 cases, the energy of an atom's whole removal from one flat face in r²SCAN+rVV10 put 28 of 38 like pairs (74%) in the measured order, where the mark was 75% and chance gives 50%. Those cases rest on seven slabs, and no other ligand or sort of surface was tested. With two or more ligands on the atom, one search alone can miss a far lower form. "], "members": [{"member": "amorphous ZrF₄", "note": "[Zr with 2 Br] + HBr → [Zr with 3 Br] + HF. With 3 Br, the Zr atom has moved 2.6 Å from its site. By a learned potential, the surface with 3 Br on its Zr atom and 3 F fewer is metastable by about 0.3 eV. Its own record lists a doubt.", "r²SCAN+rVV10": 0.59, "HSE06-D3(BJ)": 0.42, "rev-vdW-DF2": 0.53, "RPBE": 0.47}, {"member": "β-ZrF₄(-111)", "note": "[Zr with 2 Br] + HBr → [Zr with 3 Br] + HF.", "r²SCAN+rVV10": 0.49, "HSE06-D3(BJ)": 0.3, "rev-vdW-DF2": 0.49, "ωB97M-V": 0.49}, {"member": "β-ZrF₄(100)", "note": "[Zr with 2 Br] + HBr → [Zr with 3 Br] + HF. By a learned potential, the surface with 3 Br on its Zr atom and 3 F fewer is metastable by about 0.6 eV.", "r²SCAN+rVV10": 0.64, "RPBE": 0.91, "ωB97M-V": 0.64}, {"member": "β-ZrF₄(100) with one added ZrF₄ unit", "note": "[Zr with 2 Br] + HBr → [Zr with 3 Br] + HF. It starts from a rebuilt surface, 0.06 eV below the prepared one in r²SCAN+rVV10, in which the Zr atom has 6 F as neighbours. HSE06-D3(BJ), rev-vdW-DF2 and above all RPBE put the prepared surface below the rebuilt one, which shifts their values wherever only one side is rebuilt. With 2 Br, 1 of the surface's own F has gone to a new site, and that state's energy includes this, on which the methods can differ much. By a learned potential, the surface with 3 Br on its Zr atom and 3 F fewer is metastable by about 0.2 eV.", "r²SCAN+rVV10": 0.37, "HSE06-D3(BJ)": 0.07, "rev-vdW-DF2": 0.24, "RPBE": -0.06, "ωB97M-V": 0.4}]}, {"quantity": "the energy for the atom to leave with its ligands, in eV", "methods_and_checks": ["A model of a step in thermal atomic layer etching. Materials and reagents are varied systematically, so this pair needn't be a known or workable etch. Each value is the energy of its equation's right side less the left, so a large positive one is a very unfavourable step. What isn't in square brackets is a gas. Each gas is the one written molecule, though some would condense or form dimers, as those of Al and Ga do strongly. Plane-wave PAW DFT, with no zero-point terms. Learned potentials proposed the structures, r²SCAN+rVV10 converged them, and any other method is a single point on those. RPBE has no dispersion term, so can put a state that dispersion binds, as it does a large adsorbed molecule, far too high. This sort missed our check against the temperatures at which chlorosilanes and TiCl₄ begin to etch fluoride powders, which tests only an order. Over 17 cases, the energy of an atom's whole removal from one flat face in r²SCAN+rVV10 put 28 of 38 like pairs (74%) in the measured order, where the mark was 75% and chance gives 50%. Those cases rest on seven slabs, and no other ligand or sort of surface was tested. With two or more ligands on the atom, one search alone can miss a far lower form. "], "members": [{"member": "amorphous ZrF₄", "note": "[Zr with 3 Br] → [vacancy] + ZrFBr₃. With 3 Br, the Zr atom has moved 2.6 Å from its site. By a learned potential, the surface with 3 Br on its Zr atom and 3 F fewer is metastable by about 0.3 eV. Its own record lists a doubt.", "r²SCAN+rVV10": 2.0, "HSE06-D3(BJ)": 2.06, "rev-vdW-DF2": 1.62, "ωB97M-V": 1.99}, {"member": "β-ZrF₄(-111)", "note": "[Zr with 3 Br] → [vacancy] + ZrFBr₃.", "r²SCAN+rVV10": 1.96, "HSE06-D3(BJ)": 1.9, "rev-vdW-DF2": 1.29, "ωB97M-V": 1.98}, {"member": "β-ZrF₄(100)", "note": "[Zr with 3 Br] → [vacancy] + ZrFBr₃. By a learned potential, the surface with 3 Br on its Zr atom and 3 F fewer is metastable by about 0.6 eV.", "r²SCAN+rVV10": 2.75, "HSE06-D3(BJ)": 2.59, "rev-vdW-DF2": 1.86, "RPBE": -0.7, "ωB97M-V": 2.89}, {"member": "β-ZrF₄(100) with one added ZrF₄ unit", "note": "[Zr with 3 Br] → [vacancy] + ZrFBr₃. It starts from a rebuilt surface, 0.06 eV below the prepared one in r²SCAN+rVV10, in which the Zr atom has 6 F as neighbours. HSE06-D3(BJ), rev-vdW-DF2 and above all RPBE put the prepared surface below the rebuilt one, which shifts their values wherever only one side is rebuilt. By a learned potential, the surface with 3 Br on its Zr atom and 3 F fewer is metastable by about 0.2 eV.", "r²SCAN+rVV10": 1.77, "HSE06-D3(BJ)": 1.59, "rev-vdW-DF2": 1.16, "RPBE": -0.61, "ωB97M-V": 1.82}]}, {"quantity": "the energy of the whole removal from this site, in eV", "methods_and_checks": ["A model of a step in thermal atomic layer etching. Materials and reagents are varied systematically, so this pair needn't be a known or workable etch. Each value is the energy of its equation's right side less the left, so a large positive one is a very unfavourable step. What isn't in square brackets is a gas. Each gas is the one written molecule, though some would condense or form dimers, as those of Al and Ga do strongly. Plane-wave PAW DFT, with no zero-point terms. Learned potentials proposed the structures, r²SCAN+rVV10 converged them, and any other method is a single point on those. RPBE has no dispersion term, so can put a state that dispersion binds, as it does a large adsorbed molecule, far too high. This sort missed our check against the temperatures at which chlorosilanes and TiCl₄ begin to etch fluoride powders, which tests only an order. Over 17 cases, the energy of an atom's whole removal from one flat face in r²SCAN+rVV10 put 28 of 38 like pairs (74%) in the measured order, where the mark was 75% and chance gives 50%. Those cases rest on seven slabs, and no other ligand or sort of surface was tested. With two or more ligands on the atom, one search alone can miss a far lower form. "], "members": [{"member": "amorphous ZrF₄", "note": "[surface] + 3 HBr → [vacancy] + ZrFBr₃ + 3 HF. Its own record lists a doubt.", "r²SCAN+rVV10": 3.5, "HSE06-D3(BJ)": 3.07, "rev-vdW-DF2": 3.05, "ωB97M-V": 3.62}, {"member": "β-ZrF₄(-111)", "note": "[surface] + 3 HBr → [vacancy] + ZrFBr₃ + 3 HF.", "r²SCAN+rVV10": 3.27, "HSE06-D3(BJ)": 2.75, "rev-vdW-DF2": 2.68, "RPBE": 1.23, "ωB97M-V": 3.38}, {"member": "β-ZrF₄(100)", "note": "[surface] + 3 HBr → [vacancy] + ZrFBr₃ + 3 HF.", "r²SCAN+rVV10": 3.98, "HSE06-D3(BJ)": 3.43, "rev-vdW-DF2": 3.22, "RPBE": 1.35, "ωB97M-V": 4.13}, {"member": "β-ZrF₄(100) with one added ZrF₄ unit", "note": "[surface] + 3 HBr → [vacancy] + ZrFBr₃ + 3 HF. It starts from a rebuilt surface, 0.06 eV below the prepared one in r²SCAN+rVV10, in which the Zr atom has 6 F as neighbours. HSE06-D3(BJ), rev-vdW-DF2 and above all RPBE put the prepared surface below the rebuilt one, which shifts their values wherever only one side is rebuilt.", "r²SCAN+rVV10": 2.63, "HSE06-D3(BJ)": 1.87, "rev-vdW-DF2": 1.87, "ωB97M-V": 2.76}]}, {"quantity": "the energy to take up the last ligand from another reagent, in eV", "methods_and_checks": ["A model of a step in thermal atomic layer etching. Materials and reagents are varied systematically, so this pair needn't be a known or workable etch. Each value is the energy of its equation's right side less the left, so a large positive one is a very unfavourable step. What isn't in square brackets is a gas. Each gas is the one written molecule, though some would condense or form dimers, as those of Al and Ga do strongly. Plane-wave PAW DFT, with no zero-point terms. Learned potentials proposed the structures, r²SCAN+rVV10 converged them, and any other method is a single point on those. RPBE has no dispersion term, so can put a state that dispersion binds, as it does a large adsorbed molecule, far too high. This sort missed our check against the temperatures at which chlorosilanes and TiCl₄ begin to etch fluoride powders, which tests only an order. Over 17 cases, the energy of an atom's whole removal from one flat face in r²SCAN+rVV10 put 28 of 38 like pairs (74%) in the measured order, where the mark was 75% and chance gives 50%. Those cases rest on seven slabs, and no other ligand or sort of surface was tested. With two or more ligands on the atom, one search alone can miss a far lower form. "], "members": [{"member": "amorphous ZrF₄", "note": "[Zr with 2 Br] + SiBr₄ → [Zr with 3 Br] + SiFBr₃. With 3 Br, the Zr atom has moved 2.6 Å from its site. By a learned potential, the surface with 3 Br on its Zr atom and 3 F fewer is metastable by about 0.3 eV. Its own record lists a doubt.", "r²SCAN+rVV10": 0.04, "HSE06-D3(BJ)": 0.02, "rev-vdW-DF2": 0.05, "RPBE": 0.01, "ωB97M-V": 0.12}, {"member": "β-ZrF₄(-111)", "note": "[Zr with 2 Br] + SiBr₄ → [Zr with 3 Br] + SiFBr₃.", "r²SCAN+rVV10": -0.06, "HSE06-D3(BJ)": -0.1, "rev-vdW-DF2": 0.01, "RPBE": 0.21, "ωB97M-V": -0.05}, {"member": "β-ZrF₄(100)", "note": "[Zr with 2 Br] + SiBr₄ → [Zr with 3 Br] + SiFBr₃. By a learned potential, the surface with 3 Br on its Zr atom and 3 F fewer is metastable by about 0.6 eV.", "r²SCAN+rVV10": 0.09, "HSE06-D3(BJ)": 0.08, "rev-vdW-DF2": 0.18, "RPBE": 0.45, "ωB97M-V": 0.1}, {"member": "β-ZrF₄(100) with one added ZrF₄ unit", "note": "[Zr with 2 Br] + SiBr₄ → [Zr with 3 Br] + SiFBr₃. It starts from a rebuilt surface, 0.06 eV below the prepared one in r²SCAN+rVV10, in which the Zr atom has 6 F as neighbours. HSE06-D3(BJ), rev-vdW-DF2 and above all RPBE put the prepared surface below the rebuilt one, which shifts their values wherever only one side is rebuilt. With 2 Br, 1 of the surface's own F has gone to a new site, and that state's energy includes this, on which the methods can differ much. By a learned potential, the surface with 3 Br on its Zr atom and 3 F fewer is metastable by about 0.2 eV.", "r²SCAN+rVV10": -0.18, "HSE06-D3(BJ)": -0.34, "rev-vdW-DF2": -0.24, "RPBE": -0.52, "ωB97M-V": -0.14}], "agreement": {"margin": 0.03, "all methods but RPBE": {"on_each_member's_sign": {"agree": 2, "disagree": 0, "too_close_to_tell": 2}, "on_each_pair's_order": {"agree": 5, "disagree": 0, "too_close_to_tell": 1}}, "all methods": {"on_each_member's_sign": {"agree": 2, "disagree": 1, "too_close_to_tell": 1}, "on_each_pair's_order": {"agree": 4, "disagree": 1, "too_close_to_tell": 1}}, "HSE06-D3(BJ) against r²SCAN+rVV10": {"on_each_member's_sign": {"agree": 3, "disagree": 0, "too_close_to_tell": 1}, "on_each_pair's_order": {"agree": 6, "disagree": 0}, "mean_difference": -0.0575, "mean_absolute_difference_as_percent_of_the_mean_size": 62.2, "mean_absolute_difference_in_changes_between_members_as_percent_of_their_mean_size": 51.6}, "rev-vdW-DF2 against r²SCAN+rVV10": {"on_each_member's_sign": {"agree": 3, "disagree": 0, "too_close_to_tell": 1}, "on_each_pair's_order": {"agree": 6, "disagree": 0}, "mean_difference": 0.0275, "mean_absolute_difference_as_percent_of_the_mean_size": 62.2, "mean_absolute_difference_in_changes_between_members_as_percent_of_their_mean_size": 56.0}, "ωB97M-V against r²SCAN+rVV10": {"on_each_member's_sign": {"agree": 4, "disagree": 0}, "on_each_pair's_order": {"agree": 5, "disagree": 0, "too_close_to_tell": 1}, "mean_difference": 0.035, "mean_absolute_difference_as_percent_of_the_mean_size": 37.8, "mean_absolute_difference_in_changes_between_members_as_percent_of_their_mean_size": 26.4}, "RPBE against r²SCAN+rVV10": {"on_each_member's_sign": {"agree": 2, "disagree": 1, "too_close_to_tell": 1}, "on_each_pair's_order": {"agree": 5, "disagree": 1}, "mean_difference": 0.065, "mean_absolute_difference_as_percent_of_the_mean_size": 270.3, "mean_absolute_difference_in_changes_between_members_as_percent_of_their_mean_size": 263.7}}}, {"quantity": "the energy of the whole removal from this site by that reagent, in eV", "methods_and_checks": ["A model of a step in thermal atomic layer etching. Materials and reagents are varied systematically, so this pair needn't be a known or workable etch. Each value is the energy of its equation's right side less the left, so a large positive one is a very unfavourable step. What isn't in square brackets is a gas. Each gas is the one written molecule, though some would condense or form dimers, as those of Al and Ga do strongly. Plane-wave PAW DFT, with no zero-point terms. Learned potentials proposed the structures, r²SCAN+rVV10 converged them, and any other method is a single point on those. RPBE has no dispersion term, so can put a state that dispersion binds, as it does a large adsorbed molecule, far too high. This sort missed our check against the temperatures at which chlorosilanes and TiCl₄ begin to etch fluoride powders, which tests only an order. Over 17 cases, the energy of an atom's whole removal from one flat face in r²SCAN+rVV10 put 28 of 38 like pairs (74%) in the measured order, where the mark was 75% and chance gives 50%. Those cases rest on seven slabs, and no other ligand or sort of surface was tested. With two or more ligands on the atom, one search alone can miss a far lower form. "], "members": [{"member": "amorphous ZrF₄", "note": "[surface] + 3 SiBr₄ → [vacancy] + ZrFBr₃ + 3 SiFBr₃. Its own record lists a doubt.", "r²SCAN+rVV10": 1.86, "HSE06-D3(BJ)": 1.85, "rev-vdW-DF2": 1.61, "ωB97M-V": 2.01}, {"member": "β-ZrF₄(-111)", "note": "[surface] + 3 SiBr₄ → [vacancy] + ZrFBr₃ + 3 SiFBr₃.", "r²SCAN+rVV10": 1.63, "rev-vdW-DF2": 1.24, "RPBE": -0.14, "ωB97M-V": 1.78}, {"member": "β-ZrF₄(100)", "note": "[surface] + 3 SiBr₄ → [vacancy] + ZrFBr₃ + 3 SiFBr₃.", "r²SCAN+rVV10": 2.33, "HSE06-D3(BJ)": 2.22, "rev-vdW-DF2": 1.78, "RPBE": -0.02, "ωB97M-V": 2.53}, {"member": "β-ZrF₄(100) with one added ZrF₄ unit", "note": "[surface] + 3 SiBr₄ → [vacancy] + ZrFBr₃ + 3 SiFBr₃. It starts from a rebuilt surface, 0.06 eV below the prepared one in r²SCAN+rVV10, in which the Zr atom has 6 F as neighbours. HSE06-D3(BJ), rev-vdW-DF2 and above all RPBE put the prepared surface below the rebuilt one, which shifts their values wherever only one side is rebuilt.", "r²SCAN+rVV10": 0.98, "ωB97M-V": 1.15}]}]}